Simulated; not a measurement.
{"formula": "PtVSe4", "space_group": "Cm", "property": "magnetic ground state among collinear orders", "method": {"name": "r²SCAN+rVV10", "program": "dft", "known_error": "On insulators without a U in our tests, it told rightly whether a magnet has a net moment or is an antiferromagnet in 124 of 135, missed measured ordered moments by 0.4 μB on average, and gave an order to 9 of 22 that really have none. Its competing phases and elements may have used any of our builds. Put on one zero, their energies agreed within 0.13 meV per atom in nine of ten, but about one magnetic run in fifty ended in another state."}, "notes": ["The moments are spins alone, and a site's is that within a sphere whose radius is about 0.4 of its atom's shortest bond.", "A label such as Se1 counts that element's sites, in the structure's order.", "The values with spin–orbit coupling rest on a further run, with no atom moved and the spins started along c. All the others leave it out.", "Without a U, the gap in r²SCAN+rVV10 of a compound with moments on an open d shell can be several times too narrow."], "caution": "Some of these results are doubtful; see the notes after them.", "values": {"magnetic_order": "ferromagnetic", "kind_of_order_is_decided_in_this_method": true, "net_moment_μB_per_formula_unit": 1.0, "magnetisation_T": 0.09, "site_moments_μB": {"V": 1.21, "Se1": -0.07, "Se2": -0.06, "Se3": -0.06, "Se4": -0.1}, "with_spin_orbit": {"sizes_of_spin_moments_μB": {"V": 1.22}, "net_spin_moment_μB_per_formula_unit": 1.01}, "without_it_on_the_same_k_points": {"sizes_of_spin_moments_μB": {"V": 1.21}, "net_spin_moment_μB_per_formula_unit": 1.0}, "list_of_orders": [{"order": "parallel spins", "energy_meV_per_magnetic_atom": 0}, {"order": "spins opposed in none of the V–V pairs at 3.59 Å, none at 5.89 Å and all at 6.45 Å", "energy_meV_per_magnetic_atom": 3.4}, {"order": "spins opposed in none of the V–V pairs at 3.59 Å, half at 5.89 Å and half at 6.45 Å", "energy_meV_per_magnetic_atom": 3.5}, {"order": "spins opposed in none of the V–V pairs at 3.59 Å, all at 5.89 Å and none at 6.45 Å", "energy_meV_per_magnetic_atom": 3.7}, {"order": "spins opposed in all of the V–V pairs at 3.59 Å, none at 5.89 Å and half at 6.45 Å", "energy_meV_per_magnetic_atom": 61}]}, "structure": {"cell": {"a": 12.399, "b": 3.594, "c": 5.891, "beta": 100.22}, "sites": [["Pt", "2a", 0, 0, 0], ["V", "2a", 0.4957, 0, 0.5766], ["Se", "2a", 0.1052, 0, 0.4051], ["Se", "2a", 0.3929, 0, 0.1501], ["Se", "2a", 0.6331, 0, 0.9112], ["Se", "2a", 0.8625, 0, 0.6248]], "relaxed_in": "r²SCAN+rVV10", "starting_structure": "a calculated one from the Alexandria database"}, "ground_state": {"method": "r²SCAN+rVV10", "program": "dft", "energy_above_hull_meV_per_atom": 49}, "notes_on_the_results": {"notes": ["By their coarse meshes of k-points, the list's energies can be several meV off.", "This is the lowest state found from nine collinear starts. The list's distances and energies, per V, are from rougher runs with fewer k-points, on the structure relaxed from parallel spins. With the two compared states relaxed and with the full k-points, the best other state lies 3.5 meV per V higher. The list leaves out further states, from +6.2 up."]}}